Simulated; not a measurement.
{"formula": "Hf3NbV8", "space_group": "R3m", "property": "magnetic moments under pressure", "method": {"name": "r²SCAN, from cells of slightly less and more volume with the shape and atoms relaxed, at 0 K", "program": "dft", "known_error": "In our tests of r²SCAN on three strongly magnetic metals, the net moment's fall with pressure was within 12% of the measured one in two of them, but three times too small in YFe₂, and in 29 crystals whose d ln m/d ln V was 1 or more, another meta-GGA found no magnetic order in half, and typically differed by a factor of two in the rest."}, "notes": ["The values leave out spin–orbit coupling.", "The remaining notes are on the crystal's structure and ground state.", "r²SCAN can give a metal moments that are too large, or that the real one lacks, and can choose the wrong order."], "caution": "Some of these results are doubtful; see the notes after them.", "structure": {"cell": {"a": 5.151, "c": 25.378}, "sites": [["Hf", "3a", 0, 0, 0], ["Hf", "3a", 0, 0, 0.125], ["Hf", "3a", 0, 0, 0.5028], ["Nb", "3a", 0, 0, 0.6259], ["V", "3a", 0, 0, 0.3136], ["V", "3a", 0, 0, 0.8136], ["V", "9b", 0.1652, 0.8348, 0.8986], ["V", "9b", 0.1682, 0.8318, 0.3947]], "relaxed_in": "r²SCAN", "starting_structure": "a calculated one from the Alexandria database"}, "values": {"log_moment_slope_with_log_volume": 6.02, "hydrostatic_bulk_modulus_GPa": 118}, "ground_state": {"method": "r²SCAN", "program": "dft", "energy_above_hull_meV_per_atom": 37, "magnetic_order": "ferrimagnetic", "kind_of_order_is_decided_in_this_method": false}, "notes_on_the_results": {"notes": ["With 2% less and more volume (steps of 0.02 in ln V), and the shape and atoms relaxed, in the same magnetic order, the pressure changes by +2.40 and −2.33 GPa, which is a bulk modulus of 118 GPa. Each 1% of volume changes a by 0.33% and c by 0.34%.", "The integral of the spin density's size, which is 0.73 μB per atom, changes by −13.15% when squeezed and by +10.95% when stretched, so d ln m/d ln V is 6.02. The net moment changes by −0.130 and −0.038 μB per formula unit.", "Its elastic constants didn't settle whether the structure is mechanically stable, and these results are for it with its symmetry kept.", "The remaining notes are on the crystal's structure and ground state.", "Another structure of this formula, one from Alexandria in space group P3m1, lies 14 meV per atom below the crystal.", "The magnetic order is undecided, since the lowest states are too close to rank with confidence."]}, "run_times": {"this_property": ["r²SCAN relaxation in a fixed cell, 5 runs (12 atoms, 500 k-points, spin-polarised): from 52 s to 1.9 min (both of those: 3 steps) on 16 vCPUs, summing to 7.0 min."]}}